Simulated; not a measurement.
{"reaction": "Ti(SiH3)(OMe)3 → Ti(SiH3)(OMe)2 + OMe", "what": "Loss of OMe from trimethoxo(silyl)titanium as a radical, in the gas", "ligands": {"SiH3": "silyl", "OMe": "methoxo"}, "about": "Each species is calculated as one uncharged molecule in vacuum, in its lowest form found, whatever its form in a real solid, liquid or vapour. Molecules are chosen to fill series, and some have never been made.", "series": ["Loss of OMe from M(SiH3)(OMe)3 as a radical, in the gas", "Loss of X from Ti(SiH3)X3 as a radical, in the gas", "Loss of OMe from Ti(OMe)3Z as a radical, in the gas"], "method": {"program": "The DFT code, in Gaussian basis sets, with all electrons and scalar relativity (X2C).", "structures": "Shapes, conformers and spins were searched with the learned potential OrbMol-v2. The lowest few of each spin were then relaxed in PBE0-D3(BJ), which also gave the harmonic vibrations. That used x2c-TZVPPall on C and H, and the energies' basis on other atoms.", "energies": "Single points on those structures, each with a search for lower electronic states, in x2c-TZVPPall (quadruple zeta from K on) with added diffuse functions, and with no counterpoise correction. Open shells are unrestricted, and so is a singlet where that lowers it. Each species has the spin that is lowest in ωB97M-V, which is the main method. ωB97M(2) is a double hybrid. Its second-order term can fail badly for a partly filled d shell, above all in the first row.", "CCSD(T)": "On restricted Hartree–Fock orbitals, in x2c-TZVPPall, plus MP2's change on going to x2c-QZVPPall with added diffuse functions. Hf to Hg instead have cc-pwCVTZ-PP and cc-pwCVQZ-PP, with core potentials. The valence is correlated, with any shells just under it, and the rest is frozen. It isn't extrapolated to a complete basis.", "thermal_terms": "An ideal gas at 1 bar, of rigid rotors with PBE0-D3(BJ)'s unscaled harmonic vibrations. The entropy of modes under about 100 cm⁻¹ is damped by Grimme's formula. Only one conformer counts, so entropies and free energies of floppy molecules are rough. All the methods share these terms, and the spin–orbit shift.", "charges_and_bond_orders": "Intrinsic charges and spin populations come from the DFT code's own form of intrinsic atomic orbitals, and bond orders are Wiberg–Mayer indices in similar orbitals.", "spin_orbit_coupling": "Only degenerate radicals' first-order lowering is counted, from their PBE0 orbitals, or for a free atom from the DFT code's built-in PBE atom."}, "check_against_measurements": "This reaction counts as unchecked, as the check had too few cases like it. On 30 measured transition metals' bond enthalpies (nearly all to F, Cl or methyl, and none of them to Zr or Hf), ωB97M-V is off by a mean of 18 kJ/mol (4.8%), and passes the marks that were set beforehand.", "check_of_the_search": "Of 139 random reactions that were searched again, with 2.5 times the effort and other random starts, 0 of 263 species and 2 of 32 saddles came out over 4 kJ/mol lower. The largest fall in a barrier was 41 kJ/mol (13%). The reaction enthalpies moved by a mean of 0.1 kJ/mol (0.04%). That leaves out 1 whose repeat hadn't ended.", "doubts": ["Some of these results are doubtful; see the notes after them."], "products_less_reactants": {"enthalpy_at_298_K_kJ_per_mol": {"ωB97M-V": 406.5, "PBE0-D3(BJ)": 406.7, "r²SCAN-D4": 428.9, "ωB97M(2)": 433.4, "CCSD(T)": 441.9}, "agreement": "The 5 values agree on its sign. They span 35 kJ/mol, or 9% of ωB97M-V's.", "its_parts_kJ_per_mol": {"ωB97M-V electronic energy": 421.8, "spin–orbit shift": -0.8, "PBE0-D3(BJ) zero-point energy": -16.1, "heating to 298 K": 1.6}, "PBE0-D3(BJ)_entropy_at_298_K_J_per_mol_K": 180, "ωB97M-V_Gibbs_energy_at_1_bar_kJ_per_mol": {"298 K": 353, "500 K": 314, "700 K": 274}, "D3(BJ)_dispersion's_part_of_PBE0's_value_kJ_per_mol": 9.7}, "the_broken_bond_in_PBE0-D3(BJ)": {"ligand": "OMe", "distances_Å": {"Ti–O": 1.765}, "bond_order": 1.03, "relaxed_force_constant_N_per_m": 431, "ligand's_intrinsic_charge_e": -0.33, "ligand's_Bader_charge_e": -0.57, "electronic_energy_to_part_the_unrelaxed_fragments_kJ_per_mol": 455, "their_relaxation_afterwards_kJ_per_mol": {"the rest": -29, "the ligand": -4}}, "ceilings_on_the_rate": {"method": "A rough ceiling, as no path was searched: the equilibrium constant, times the rate at which the two products would rejoin if every collision of hard spheres 5 Å across did so, and at most kT/h. A barrier to rejoining, a change of spin or the need to line up makes the real rate lower, perhaps by powers of ten. It's the forward rate alone, in the high-pressure limit, so a small molecule at a reactor's pressure can be far slower, and a surface far faster. The rates aren't checked against measurements, and an error of 10 kJ/mol changes one 8-fold at 300 °C. The methods share their entropies, whose error can be tenfold too, and isn't in the spread.", "200 °C": {"log10_of_the_rate_per_s": {"ωB97M-V": -25.3, "PBE0-D3(BJ)": -25.3, "r²SCAN-D4": -27.8, "ωB97M(2)": -28.3, "CCSD(T)": -29.2}, "spread_across_methods_in_powers_of_ten": 3.9, "in_ωB97M-V": {"set_by": "the products' parting", "ΔH_kJ_per_mol": 405, "log10_of_the_prefactor_of_exp(−ΔH/RT)_per_s": 19.4}}, "300 °C": {"log10_of_the_rate_per_s": {"ωB97M-V": -17.4, "PBE0-D3(BJ)": -17.4, "r²SCAN-D4": -19.5, "ωB97M(2)": -19.9, "CCSD(T)": -20.7}, "spread_across_methods_in_powers_of_ten": 3.2, "in_ωB97M-V": {"set_by": "the products' parting", "ΔH_kJ_per_mol": 405, "log10_of_the_prefactor_of_exp(−ΔH/RT)_per_s": 19.5}}, "400 °C": {"log10_of_the_rate_per_s": {"ωB97M-V": -11.9, "PBE0-D3(BJ)": -11.9, "r²SCAN-D4": -13.6, "ωB97M(2)": -14.0, "CCSD(T)": -14.6}, "spread_across_methods_in_powers_of_ten": 2.8, "in_ωB97M-V": {"set_by": "the products' parting", "ΔH_kJ_per_mol": 404, "log10_of_the_prefactor_of_exp(−ΔH/RT)_per_s": 19.4}}}, "species": [{"species": "Ti(SiH3)(OMe)3", "name": "trimethoxo(silyl)titanium", "formula": "C3H12O3SiTi", "spin": "singlet", "starts_relaxed": {"by the learned potential": 32, "by DFT, until clearly higher": 1}, "in_PBE0-D3(BJ)": {"bonds_to_the_centre": [{"ligand": "SiH3", "count": 1, "distances_Å": {"Ti–Si": 2.58}, "bond_order": 0.87, "relaxed_force_constant_N_per_m": 111, "ligand's_intrinsic_charge_e": -0.3}, {"ligand": "OMe", "count": 3, "distances_Å": {"Ti–O": 1.765}, "bond_order": 1.03, "relaxed_force_constant_N_per_m": 431, "ligand's_intrinsic_charge_e": -0.33}], "angles_degrees": {"O–Ti–O": [116], "O–Ti–Si": [101]}, "centre's_charge_e": {"intrinsic": 1.29, "Bader": 2.06}, "dipole_moment_D": 3.41, "highest_filled_level_eV": -6.6, "orbital_gap_eV": 5.6, "zero_point_energy_kJ_per_mol": 391.1, "entropy_at_298_K_J_per_mol_K": 514, "strongest_harmonic_infrared_bands_[cm⁻¹,km/mol]": [[642, 183], [846, 353], [1227, 1473], [2165, 253], [3017, 291]], "atoms_Å": "Ti 0.000 0.000 0.000; Si -1.760 -0.334 1.857; H -1.449 0.451 3.091; H -3.133 0.083 1.435; H -1.876 -1.760 2.292; C -1.168 -1.727 -2.361; O -0.661 -1.005 -1.291; H -1.363 -1.068 -3.213; H -0.461 -2.502 -2.671; H -2.107 -2.209 -2.074; C 2.624 -1.089 1.363; O 1.459 -0.603 0.789; H 3.365 -0.290 1.462; H 3.050 -1.890 0.751; H 2.410 -1.489 2.358; C -0.101 3.116 -0.456; O -0.087 1.745 -0.246; H -0.578 3.355 -1.411; H -0.659 3.610 0.345; H 0.918 3.514 -0.463"}}, {"species": "Ti(SiH3)(OMe)2", "name": "dimethoxo(silyl)titanium", "formula": "C2H9O2SiTi", "spin": "doublet", "⟨S²⟩_in_ωB97M-V": 0.753, "starts_relaxed": {"by the learned potential": 32, "by DFT, until clearly higher": 1}, "in_PBE0-D3(BJ)": {"bonds_to_the_centre": [{"ligand": "SiH3", "count": 1, "distances_Å": {"Ti–Si": 2.652}, "bond_order": 0.78, "relaxed_force_constant_N_per_m": 98, "ligand's_intrinsic_charge_e": -0.43}, {"ligand": "OMe", "count": 2, "distances_Å": {"Ti–O": 1.776}, "bond_order": 1.01, "relaxed_force_constant_N_per_m": 421, "ligand's_intrinsic_charge_e": -0.37}], "angles_degrees": {"O–Ti–O": [131], "O–Ti–Si": [114]}, "centre's_charge_e": {"intrinsic": 1.17, "Bader": 1.73}, "centre's_intrinsic_spin_population": 1.1, "dipole_moment_D": 4.09, "highest_filled_level_eV": -5.96, "orbital_gap_eV": 4.13, "zero_point_energy_kJ_per_mol": 279.5, "entropy_at_298_K_J_per_mol_K": 460, "strongest_harmonic_infrared_bands_[cm⁻¹,km/mol]": [[843, 312], [1217, 785], [1244, 218], [2160, 223], [3019, 188]], "atoms_Å": "Ti 0.000 0.000 0.000; Si -2.048 0.013 1.685; H -1.722 0.591 3.026; H -3.240 0.775 1.197; H -2.558 -1.366 1.972; C -0.628 0.668 -3.026; O -0.432 0.359 -1.685; H 0.269 0.444 -3.611; H -1.461 0.085 -3.430; H -0.862 1.730 -3.140; C 2.878 -0.283 1.275; O 1.582 -0.193 0.784; H 3.063 0.512 2.003; H 3.608 -0.191 0.465; H 3.028 -1.247 1.771"}}, {"species": "OMe", "name": "methoxyl radical", "formula": "CH3O", "smiles": "C[O]", "spin": "doublet", "⟨S²⟩_in_ωB97M-V": 0.754}], "notes_on_the_results": {"doubts": ["ωB97M-V's reaction energy is 35 kJ/mol below CCSD(T)'s 457 (both electronic), so the main value is unsure."]}, "run_times": ["search over shapes, conformers and spins, with the learned potential OrbMol-v2, 3 runs (5 to 20 atoms): 16 to 115 s each on 4 vCPUs (AMD EPYC).", "PBE0-D3(BJ) relaxations and vibrations, in the DFT code, 2 runs (15 to 20 atoms): 222 to 308 s each on 8 vCPUs (AMD EPYC).", "single points in four functionals, with PBE0's charges and bond orders, in the DFT code, 2 runs (15 to 20 atoms): 204 to 207 s each on 8 vCPUs (AMD EPYC, Intel Xeon).", "PBE0-D3(BJ) relaxations and vibrations, in the DFT code (5 atoms): 26 s on 4 vCPUs (AMD EPYC).", "single points in four functionals, with PBE0's charges and bond orders, in the DFT code (5 atoms): 17 s on 4 vCPUs (AMD EPYC).", "CCSD(T) in a triple-zeta basis, and MP2 in a quadruple-zeta one, in the DFT code (20 atoms): 557 s on 32 vCPUs (Intel Xeon).", "CCSD(T) in a triple-zeta basis, and MP2 in a quadruple-zeta one, in the DFT code (15 atoms): 1,504 s on 16 vCPUs (AMD EPYC).", "CCSD(T) in a triple-zeta basis, and MP2 in a quadruple-zeta one, in the DFT code (5 atoms): 16 s on 4 vCPUs (AMD EPYC).", "PBE0-D3(BJ) single points of the two unrelaxed fragments, in the DFT code (15 atoms): 27 s on 4 vCPUs (AMD EPYC)."]}